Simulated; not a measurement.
{"formula": "AgBi6O4(AsO4)4", "space_group": "P-1", "property": "electric field gradients and quadrupole couplings", "method": {"name": "r²SCAN", "program": "dft", "known_error": "In our tests on 74 crystals, none a known magnet or with a U, 83 quadrupole couplings lay typically 10% from the measured ones, but small ones can be far off, and in four salts with nearly degenerate d orbitals Fe's Mössbauer splittings were mostly 1.6 to 3 times too large."}, "notes": ["The gradients are for atoms at rest. Vzz is the tensor's principal value of largest size. A coupling is the size of eQVzz/h, for the isotope's tabulated quadrupole moment Q (Stone, IAEA, INDC(NDS)-0833, 2021, and for Bi arXiv:2503.19488). A site's number counts its element's sites in the structure's order. The gradients are calculated with harder PAW data than usual, which can change the gradients at elements other than Bi by about a tenth.", "Spin–orbit coupling is left out, which can move the gradients at and beside Bi. In our tests it moved some heavy elements' by next to nothing, and Bi's in Bi₂Se₃ by over half.", "The gradients are those of the magnetic state, whose order, uneven filling of the orbitals or slight distortion can give a site a gradient or an asymmetry that the structure's symmetry forbids. Where it makes a site's atoms differ, the largest is given. An NQR line leaves out the hyperfine field of that order, which would split it.", "The remaining notes are on the crystal's structure and ground state.", "r²SCAN can choose the wrong magnetic order, or give one to a crystal that really has none."], "caution": "Some of these results are doubtful; see the notes after them.", "values": {"sites": {"Ag": {"Vzz_1e21_V_per_m2": 4.9, "asymmetry": 0.65}, "Bi1": {"Vzz_1e21_V_per_m2": -73.5, "asymmetry": 0.39, "Vzz_axis": "at 16° to its shortest bond (to O)", "isotope": "209Bi", "quadrupole_coupling_size_MHz": 750, "highest_NQR_line_MHz": 124}, "Bi2": {"Vzz_1e21_V_per_m2": -54.9, "asymmetry": 0.21, "Vzz_axis": "at 18° to its shortest bond (to O)", "isotope": "209Bi", "quadrupole_coupling_size_MHz": 560, "highest_NQR_line_MHz": 93.0}, "Bi3": {"Vzz_1e21_V_per_m2": -33.4, "asymmetry": 0.16, "Vzz_axis": "at 32° to its shortest bond (to O)", "isotope": "209Bi", "quadrupole_coupling_size_MHz": 341, "highest_NQR_line_MHz": 56.7}, "As1": {"Vzz_1e21_V_per_m2": 1.5, "asymmetry": 0.89, "isotope": "75As", "quadrupole_coupling_size_MHz": 11.3, "highest_NQR_line_MHz": 6.35}, "As2": {"Vzz_1e21_V_per_m2": -3.62, "asymmetry": 0.51, "isotope": "75As", "quadrupole_coupling_size_MHz": 27.2, "highest_NQR_line_MHz": 14.2}, "O1": {"Vzz_1e21_V_per_m2": 12.3, "asymmetry": 0.52, "isotope": "17O", "quadrupole_coupling_size_MHz": 7.64, "highest_NQR_line_MHz": 2.19}, "O2": {"Vzz_1e21_V_per_m2": 10.8, "asymmetry": 0.77, "isotope": "17O", "quadrupole_coupling_size_MHz": 6.69, "highest_NQR_line_MHz": 1.84}, "O3": {"Vzz_1e21_V_per_m2": 12.1, "asymmetry": 0.91, "isotope": "17O", "quadrupole_coupling_size_MHz": 7.52, "highest_NQR_line_MHz": 2.02}, "O4": {"Vzz_1e21_V_per_m2": 12.6, "asymmetry": 0.47, "isotope": "17O", "quadrupole_coupling_size_MHz": 7.79, "highest_NQR_line_MHz": 2.25}, "O5": {"Vzz_1e21_V_per_m2": 12.1, "asymmetry": 0.24, "isotope": "17O", "quadrupole_coupling_size_MHz": 7.52, "highest_NQR_line_MHz": 2.23}, "O6": {"Vzz_1e21_V_per_m2": -7.16, "asymmetry": 0.55, "isotope": "17O", "quadrupole_coupling_size_MHz": 4.43, "highest_NQR_line_MHz": 1.26}, "O7": {"Vzz_1e21_V_per_m2": 12.6, "asymmetry": 0.31, "isotope": "17O", "quadrupole_coupling_size_MHz": 7.82, "highest_NQR_line_MHz": 2.3}, "O8": {"Vzz_1e21_V_per_m2": 12.1, "asymmetry": 0.24, "isotope": "17O", "quadrupole_coupling_size_MHz": 7.51, "highest_NQR_line_MHz": 2.23}, "O9": {"Vzz_1e21_V_per_m2": -5.01, "asymmetry": 0.27, "isotope": "17O", "quadrupole_coupling_size_MHz": 3.1, "highest_NQR_line_MHz": 0.918}, "O10": {"Vzz_1e21_V_per_m2": 12.8, "asymmetry": 0.19, "isotope": "17O", "quadrupole_coupling_size_MHz": 7.93, "highest_NQR_line_MHz": 2.36}}}, "structure": {"cell": {"a": 7.044, "b": 7.672, "c": 9.48, "alpha": 105.56, "beta": 95.73, "gamma": 111.47}, "sites": [["Ag", "1a", 0, 0, 0], ["Bi", "2i", 0.1985, 0.7146, 0.6749], ["Bi", "2i", 0.3475, 0.1354, 0.5144], ["Bi", "2i", 0.4275, 0.7819, 0.0697], ["As", "2i", 0.0607, 0.2643, 0.7696], ["As", "2i", 0.3438, 0.393, 0.243], ["O", "2i", 0.0698, 0.8162, 0.4115], ["O", "2i", 0.1062, 0.2162, 0.2363], ["O", "2i", 0.094, 0.8262, 0.117], ["O", "2i", 0.1584, 0.5152, 0.8333], ["O", "2i", 0.2499, 0.1768, 0.7581], ["O", "2i", 0.3491, 0.9059, 0.8914], ["O", "2i", 0.3736, 0.3454, 0.0648], ["O", "2i", 0.3442, 0.6192, 0.313], ["O", "2i", 0.4487, 0.9638, 0.6257], ["O", "2i", 0.4624, 0.6163, 0.6409]], "relaxed_in": "r²SCAN", "starting_structure": "a guess, made by putting other elements into another crystal's structure, and relaxing or resizing it with learned potentials"}, "ground_state": {"method": "r²SCAN", "program": "dft", "energy_above_hull_meV_per_atom": 0, "magnetic_order": "ferromagnetic", "kind_of_order_is_decided_in_this_method": false}, "notes_on_the_results": {"notes": ["By Löwdin's projections, Bi1's p orbital along the axis of Vzz holds 0.66 electrons, and the two across it 0.48 each on average; Bi2's p orbital along the axis of Vzz holds 0.63 electrons, and the two across it 0.49 each on average; Bi3's p orbital along the axis of Vzz holds 0.55 electrons, and the two across it 0.48 each on average. These counts move charge from anions to cations, so they compare only between sites with like neighbours, and to about 0.03 electron. In our tests an imbalance of under 0.2 electron followed the gradient poorly.", "Where the asymmetry is near 1, Vzz's sign and axis say little.", "The remaining notes are on the crystal's structure and ground state.", "The magnetic order is undecided, since the lowest states are too close to rank with confidence. The spins lie 7.0 Å or more apart and hardly couple, so they would be paramagnetic at all but the lowest temperatures.", "The gap depends on the order: in r²SCAN and on the same k-points, another state, with opposed spins and no net moment, has a gap that is 0.09 eV wider.", "Without a U, the gap in r²SCAN of a compound with moments on an open d shell can be several times too narrow."]}, "run_times": {"this_property": ["r²SCAN single point with electric field gradients (31 atoms, 96 k-points, spin-polarised, 800 eV cutoff): 2.9 min on 16 vCPUs (AMD EPYC).", "r²SCAN single point (31 atoms, 96 k-points, spin-polarised): 98 s on 16 vCPUs (AMD EPYC).", "Together these used 73 vCPU-minutes."]}}